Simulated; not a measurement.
{"material": "amorphous Hf₀.₆P₀.₄O₁.₆N₀.₄ on 4H-SiC", "family": "amorphous insulators on GaN and silicon carbide", "design": {"channel": "4H-SiC", "host": "Hf", "guest": "P", "share": 0.4, "nitrogen": 0.2}, "what": "one periodic stack of amorphous Hf₀.₆P₀.₄O₁.₆N₀.₄ and 4H-SiC(0001), with two interfaces", "formula": "Hf21C120H24N16O65P14Si120", "method": "Quenched from the melt with the learned potential PET-MAD, and partly relaxed in r²SCAN with the channel's inner planes held. The barriers use this stack's line-up, HSE06 edges for the channel, and dielectric-dependent PBE0 edges for the vibrating glass. The channel is two mirrored halves, whose backs are capped with hydrogen and face each other across a gap.", "check_against_measurements": {"summary": "Barriers for holes were compared with 18 photoemission values from three groups, mostly of simple oxides on GaN. A change of insulator within one group's values was 0.63 eV off, against 1.03 eV for predicting no change, but among the metal oxides alone it was hardly better than predicting no change. Barriers for electrons failed the same check (1.6 eV off, no better than no change), and oxynitrides, the interface's own dipole and the other properties are unchecked.", "properties": {"barrier for holes": {"bar": "missed, with an error in a change of 0.63 eV, where 0.5 was allowed and predicting no change gives 1.03", "least_change_taken_as_resolved": "0.65 eV"}}, "failed": {"barrier for electrons": "an error in a change of 1.63 eV, against a bar of 0.50 and 1.60 for predicting no change"}}, "known_limit": "Against 12 measured cases on GaN and SiC, ten of this method's conduction edges were within about 0.8 eV, as often high as low. MgO's was about 3 eV too low, and that of an oxide of Al and Ti 1.5 eV too high. So a change in the barrier for electrons between insulators was no better than predicting none.", "caveats": ["By our own rule, a cell is partly crystallised if its cations' strongest Bragg peak is over half a perfect crystal's. Glassy ones have 0.15 to 0.4 of it, and some lie between.", "The hybrid's gaps of these glasses can miss those of real films by about 2 eV either way. Silica's is 9.9 eV against a measured 8.9 (Afanas'ev and Stesmans, 2000), and MgO's barriers on GaN are 2.3 eV for holes and 0.1 for electrons, against a measured 1.2 and 2.8 (Supardan and colleagues, 2019)."], "against_photoemission": "This very pair wasn't compared. In the check's HfO₂ on 4H-SiC, the insulator's conduction edge over the channel's valence edge is 0.23 eV above one group's measured value, and the barrier for holes is 0.57 eV above one group's measured value. Nitrogen moves the valence edge, and this design may miss by another amount.", "quench_ps": 13.8, "partly_crystallised": false, "strongest_bragg_peak_of_the_cations": 0.274, "barriers_ev": {"electrons": 1.68, "holes": 1.413}, "r2scan_gap_at_one_k_point_ev": 0.034, "largest_force_left_ev_angstrom": 0.314, "structure_from_learned_potential": {"lattice_angstrom": [[9.228, 5.328, 0.0], [-9.228, 5.328, 0.0], [0.0, 0.0, 46.455]], "sites_fractional": [["Si", 0.0047, 0.5057, 0.5892], ["Si", 0.1683, 0.8348, 0.589], ["Si", 0.002, 0.0043, 0.5906], ["Si", 0.1695, 0.3375, 0.5908], ["Si", 0.3338, 0.6712, 0.5898], ["Si", 0.3385, 0.1737, 0.5919], ["Si", 0.5005, 0.5013, 0.5904], ["Si", 0.6682, 0.8415, 0.5905], ["Si", 0.4985, 0.0036, 0.5899], ["Si", 0.6692, 0.3365, 0.5904], ["Si", 0.8342, 0.672, 0.5919], ["Si", 0.8392, 0.1691, 0.5907], ["C", 0.1689, 0.6701, 0.5749], ["C", 0.3322, 0.0042, 0.5765], ["C", 0.1701, 0.1709, 0.5772], ["C", 0.3359, 0.5048, 0.5765], ["C", 0.4991, 0.8363, 0.5759], ["C", 0.503, 0.3371, 0.576], ["C", 0.668, 0.6703, 0.5776], ["C", 0.8361, 0.0027, 0.5754], ["C", 0.6694, 0.1692, 0.577], ["C", 0.8365, 0.5054, 0.5773], ["C", 0.0011, 0.8353, 0.5771], ["C", 0.0034, 0.3386, 0.5765], ["Si", 0.1673, 0.6671, 0.5352], ["Si", 0.3329, 0.001, 0.536], ["Si", 0.1674, 0.1674, 0.5365], ["Si", 0.3338, 0.5008, 0.5361], ["Si", 0.4998, 0.8337, 0.5359], ["Si", 0.5001, 0.3337, 0.536], ["Si", 0.6671, 0.6672, 0.5365], ["Si", 0.8337, 0.0004, 0.5358], ["Si", 0.6672, 0.1668, 0.5364], ["Si", 0.8337, 0.5012, 0.5363], ["Si", 0.9997, 0.8334, 0.5362], ["Si", 0.0006, 0.334, 0.536], ["C", 0.1667, 0.5, 0.5223], ["C", 0.3333, 0.8333, 0.5223], ["C", 0.1667, 1.0, 0.5223], ["C", 0.3333, 0.3333, 0.5223], ["C", 0.5, 0.6667, 0.5223], ["C", 0.5, 0.1667, 0.5223], ["C", 0.6667, 0.5, 0.5223], ["C", 0.8333, 0.8333, 0.5223], ["C", 0.6667, 1.0, 0.5223], ["C", 0.8333, 0.3333, 0.5223], ["C", 0.0, 0.6667, 0.5223], ["C", 0.0, 0.1667, 0.5223], ["Si", 0.1667, 0.5, 0.4815], ["Si", 0.3333, 0.8333, 0.4815], ["Si", 0.1667, 1.0, 0.4815], ["Si", 0.3333, 0.3333, 0.4815], ["Si", 0.5, 0.6667, 0.4815], ["Si", 0.5, 0.1667, 0.4815], ["Si", 0.6667, 0.5, 0.4815], ["Si", 0.8333, 0.8333, 0.4815], ["Si", 0.6667, 1.0, 0.4815], ["Si", 0.8333, 0.3333, 0.4815], ["Si", 0.0, 0.6667, 0.4815], ["Si", 0.0, 0.1667, 0.4815], ["C", 0.1667, 0.6667, 0.4679], ["C", 0.3333, 0.0, 0.4679], ["C", 0.1667, 0.1667, 0.4679], ["C", 0.3333, 0.5, 0.4679], ["C", 0.5, 0.8333, 0.4679], ["C", 0.5, 0.3333, 0.4679], ["C", 0.6667, 0.6667, 0.4679], ["C", 0.8333, 0.0, 0.4679], ["C", 0.6667, 0.1667, 0.4679], ["C", 0.8333, 0.5, 0.4679], ["C", 0.0, 0.8333, 0.4679], ["C", 0.0, 0.3333, 0.4679], ["Si", 0.1667, 0.6667, 0.4273], ["Si", 0.3333, 0.0, 0.4273], ["Si", 0.1667, 0.1667, 0.4273], ["Si", 0.3333, 0.5, 0.4273], ["Si", 0.5, 0.8333, 0.4273], ["Si", 0.5, 0.3333, 0.4273], ["Si", 0.6667, 0.6667, 0.4273], ["Si", 0.8333, 0.0, 0.4273], ["Si", 0.6667, 0.1667, 0.4273], ["Si", 0.8333, 0.5, 0.4273], ["Si", 0.0, 0.8333, 0.4273], ["Si", 0.0, 0.3333, 0.4273], ["C", 1.0, 0.5, 0.4139], ["C", 0.1667, 0.8333, 0.4139], ["C", 0.0, 0.0, 0.4139], ["C", 0.1667, 0.3333, 0.4139], ["C", 0.3333, 0.6667, 0.4139], ["C", 0.3333, 0.1667, 0.4139], ["C", 0.5, 0.5, 0.4139], ["C", 0.6667, 0.8333, 0.4139], ["C", 0.5, 1.0, 0.4139], ["C", 0.6667, 0.3333, 0.4139], ["C", 0.8333, 0.6667, 0.4139], ["C", 0.8333, 0.1667, 0.4139], ["Si", 1.0, 0.5, 0.3731], ["Si", 0.1667, 0.8333, 0.3731], ["Si", 0.0, 0.0, 0.3731], ["Si", 0.1667, 0.3333, 0.3731], ["Si", 0.3333, 0.6667, 0.3731], ["Si", 0.3333, 0.1667, 0.3731], ["Si", 0.5, 0.5, 0.3731], ["Si", 0.6667, 0.8333, 0.3731], ["Si", 0.5, 1.0, 0.3731], ["Si", 0.6667, 0.3333, 0.3731], ["Si", 0.8333, 0.6667, 0.3731], ["Si", 0.8333, 0.1667, 0.3731], ["C", 0.1667, 0.6667, 0.3595], ["C", 0.3333, 0.0, 0.3595], ["C", 0.1667, 0.1667, 0.3595], ["C", 0.3333, 0.5, 0.3595], ["C", 0.5, 0.8333, 0.3595], ["C", 0.5, 0.3333, 0.3595], ["C", 0.6667, 0.6667, 0.3595], ["C", 0.8333, 0.0, 0.3595], ["C", 0.6667, 0.1667, 0.3595], ["C", 0.8333, 0.5, 0.3595], ["C", 0.0, 0.8333, 0.3595], ["C", 0.0, 0.3333, 0.3595], ["H", 0.1667, 0.6667, 0.3365], ["H", 0.3333, 0.0, 0.3365], ["H", 0.1667, 0.1667, 0.3365], ["H", 0.3333, 0.5, 0.3365], ["H", 0.5, 0.8333, 0.3365], ["H", 0.5, 0.3333, 0.3365], ["H", 0.6667, 0.6667, 0.3365], ["H", 0.8333, 0.0, 0.3365], ["H", 0.6667, 0.1667, 0.3365], ["H", 0.8333, 0.5, 0.3365], ["H", 0.0, 0.8333, 0.3365], ["H", 0.0, 0.3333, 0.3365], ["Si", 0.0043, 0.5011, 0.9996], ["Si", 0.1718, 0.8336, 0.9999], ["Si", 0.0018, 0.0, 0.9975], ["Si", 0.1616, 0.3279, 0.9979], ["Si", 0.3336, 0.6646, 0.0024], ["Si", 0.3298, 0.1607, 0.0013], ["Si", 0.5037, 0.4919, 0.9989], ["Si", 0.6598, 0.8327, 0.9975], ["Si", 0.5021, 0.0021, 0.0029], ["Si", 0.67, 0.3358, 0.0014], ["Si", 0.8452, 0.67, 0.0004], ["Si", 0.8341, 0.1698, 0.0003], ["C", 0.1684, 0.6656, 0.0146], ["C", 0.3338, 0.9981, 0.0149], ["C", 0.1648, 0.1657, 0.0131], ["C", 0.3352, 0.4949, 0.0119], ["C", 0.5, 0.8322, 0.0146], ["C", 0.5, 0.3292, 0.0141], ["C", 0.6694, 0.6667, 0.0105], ["C", 0.8311, 0.9976, 0.0113], ["C", 0.6696, 0.1697, 0.0146], ["C", 0.8368, 0.5008, 0.0142], ["C", 0.005, 0.8375, 0.0137], ["C", 0.0012, 0.3341, 0.0134], ["Si", 0.1666, 0.6666, 0.0545], ["Si", 0.3326, 0.9991, 0.0548], ["Si", 0.1656, 0.1663, 0.0538], ["Si", 0.3334, 0.498, 0.0536], ["Si", 0.5003, 0.8332, 0.0547], ["Si", 0.4998, 0.3328, 0.0545], ["Si", 0.6672, 0.6671, 0.0532], ["Si", 0.8328, 0.9991, 0.0532], ["Si", 0.6676, 0.1678, 0.0548], ["Si", 0.8343, 0.5003, 0.0545], ["Si", 0.0011, 0.8347, 0.054], ["Si", 0.0004, 0.3337, 0.054], ["C", 0.1667, 0.5, 0.0676], ["C", 0.3333, 0.8333, 0.0676], ["C", 0.1667, 1.0, 0.0676], ["C", 0.3333, 0.3333, 0.0676], ["C", 0.5, 0.6667, 0.0676], ["C", 0.5, 0.1667, 0.0676], ["C", 0.6667, 0.5, 0.0676], ["C", 0.8333, 0.8333, 0.0676], ["C", 0.6667, 1.0, 0.0676], ["C", 0.8333, 0.3333, 0.0676], ["C", 0.0, 0.6667, 0.0676], ["C", 0.0, 0.1667, 0.0676], ["Si", 0.1667, 0.5, 0.1084], ["Si", 0.3333, 0.8333, 0.1084], ["Si", 0.1667, 1.0, 0.1084], ["Si", 0.3333, 0.3333, 0.1084], ["Si", 0.5, 0.6667, 0.1084], ["Si", 0.5, 0.1667, 0.1084], ["Si", 0.6667, 0.5, 0.1084], ["Si", 0.8333, 0.8333, 0.1084], ["Si", 0.6667, 1.0, 0.1084], ["Si", 0.8333, 0.3333, 0.1084], ["Si", 0.0, 0.6667, 0.1084], ["Si", 0.0, 0.1667, 0.1084], ["C", 0.1667, 0.6667, 0.122], ["C", 0.3333, 0.0, 0.122], ["C", 0.1667, 0.1667, 0.122], ["C", 0.3333, 0.5, 0.122], ["C", 0.5, 0.8333, 0.122], ["C", 0.5, 0.3333, 0.122], ["C", 0.6667, 0.6667, 0.122], ["C", 0.8333, 0.0, 0.122], ["C", 0.6667, 0.1667, 0.122], ["C", 0.8333, 0.5, 0.122], ["C", 0.0, 0.8333, 0.122], ["C", 0.0, 0.3333, 0.122], ["Si", 0.1667, 0.6667, 0.1626], ["Si", 0.3333, 0.0, 0.1626], ["Si", 0.1667, 0.1667, 0.1626], ["Si", 0.3333, 0.5, 0.1626], ["Si", 0.5, 0.8333, 0.1626], ["Si", 0.5, 0.3333, 0.1626], ["Si", 0.6667, 0.6667, 0.1626], ["Si", 0.8333, 0.0, 0.1626], ["Si", 0.6667, 0.1667, 0.1626], ["Si", 0.8333, 0.5, 0.1626], ["Si", 0.0, 0.8333, 0.1626], ["Si", 0.0, 0.3333, 0.1626], ["C", 1.0, 0.5, 0.176], ["C", 0.1667, 0.8333, 0.176], ["C", 0.0, 0.0, 0.176], ["C", 0.1667, 0.3333, 0.176], ["C", 0.3333, 0.6667, 0.176], ["C", 0.3333, 0.1667, 0.176], ["C", 0.5, 0.5, 0.176], ["C", 0.6667, 0.8333, 0.176], ["C", 0.5, 1.0, 0.176], ["C", 0.6667, 0.3333, 0.176], ["C", 0.8333, 0.6667, 0.176], ["C", 0.8333, 0.1667, 0.176], ["Si", 1.0, 0.5, 0.2168], ["Si", 0.1667, 0.8333, 0.2168], ["Si", 0.0, 0.0, 0.2168], ["Si", 0.1667, 0.3333, 0.2168], ["Si", 0.3333, 0.6667, 0.2168], ["Si", 0.3333, 0.1667, 0.2168], ["Si", 0.5, 0.5, 0.2168], ["Si", 0.6667, 0.8333, 0.2168], ["Si", 0.5, 1.0, 0.2168], ["Si", 0.6667, 0.3333, 0.2168], ["Si", 0.8333, 0.6667, 0.2168], ["Si", 0.8333, 0.1667, 0.2168], ["C", 0.1667, 0.6667, 0.2304], ["C", 0.3333, 0.0, 0.2304], ["C", 0.1667, 0.1667, 0.2304], ["C", 0.3333, 0.5, 0.2304], ["C", 0.5, 0.8333, 0.2304], ["C", 0.5, 0.3333, 0.2304], ["C", 0.6667, 0.6667, 0.2304], ["C", 0.8333, 0.0, 0.2304], ["C", 0.6667, 0.1667, 0.2304], ["C", 0.8333, 0.5, 0.2304], ["C", 0.0, 0.8333, 0.2304], ["C", 0.0, 0.3333, 0.2304], ["H", 0.1667, 0.6667, 0.2534], ["H", 0.3333, 0.0, 0.2534], ["H", 0.1667, 0.1667, 0.2534], ["H", 0.3333, 0.5, 0.2534], ["H", 0.5, 0.8333, 0.2534], ["H", 0.5, 0.3333, 0.2534], ["H", 0.6667, 0.6667, 0.2534], ["H", 0.8333, 0.0, 0.2534], ["H", 0.6667, 0.1667, 0.2534], ["H", 0.8333, 0.5, 0.2534], ["H", 0.0, 0.8333, 0.2534], ["H", 0.0, 0.3333, 0.2534], ["O", 0.4588, 0.3381, 0.7341], ["P", 0.1647, 0.6715, 0.6386], ["P", 0.9679, 0.6464, 0.8112], ["O", 0.2306, 0.0216, 0.9129], ["P", 0.8046, 0.6823, 0.6609], ["O", 0.5933, 0.2379, 0.6839], ["O", 0.2155, 0.3047, 0.7272], ["O", 0.7284, 0.6044, 0.8667], ["O", 0.1384, 0.0164, 0.7294], ["O", 0.2538, 0.9759, 0.772], ["O", 0.9985, 0.0009, 0.625], ["Hf", 0.8873, 0.3635, 0.7633], ["O", 0.3895, 0.0413, 0.7276], ["O", 0.7328, 0.0945, 0.8587], ["P", 0.146, 0.934, 0.7973], ["Hf", 0.8593, 0.022, 0.8726], ["Hf", 0.0857, 0.1346, 0.7551], ["N", 0.8759, 0.3439, 0.6827], ["O", 0.7089, 0.164, 0.7198], ["P", 0.2315, 0.9451, 0.7355], ["O", 0.6757, 0.2553, 0.7714], ["O", 0.5191, 0.4675, 0.9634], ["O", 0.8276, 0.1803, 0.9653], ["O", 0.7147, 0.8683, 0.8984], ["N", 0.9543, 0.5386, 0.8387], ["Hf", 0.3228, 0.4867, 0.6538], ["O", 0.0293, 0.5344, 0.6247], ["O", 0.341, 0.6625, 0.9668], ["O", 0.3952, 0.9493, 0.8745], ["O", 0.692, 0.352, 0.865], ["N", 0.9179, 0.1347, 0.9142], ["O", 0.9292, 0.6899, 0.6782], ["O", 0.2306, 0.246, 0.786], ["Hf", 0.8614, 0.5334, 0.8878], ["O", 0.0591, 0.0404, 0.8813], ["N", 0.6638, 0.86, 0.6261], ["O", 0.6729, 0.3524, 0.9657], ["O", 0.1975, 0.3173, 0.9099], ["O", 0.1536, 0.6733, 0.6704], ["O", 0.4588, 0.6965, 0.6785], ["Hf", 0.7247, 0.0339, 0.9346], ["O", 0.4649, 0.6269, 0.9249], ["P", 0.7205, 0.198, 0.6865], ["Hf", 0.956, 0.5462, 0.7026], ["Hf", 0.5872, 0.2499, 0.7347], ["N", 0.0067, 0.9454, 0.7878], ["N", 0.6831, 0.0519, 0.6707], ["O", 0.9526, 0.2042, 0.7484], ["P", 0.4833, 0.7078, 0.7128], ["O", 0.4232, 0.1895, 0.8664], ["N", 0.015, 0.5215, 0.9627], ["O", 0.1178, 0.7801, 0.8733], ["P", 0.8506, 0.8462, 0.8059], ["O", 0.0045, 0.0059, 0.9625], ["O", 0.47, 0.316, 0.8105], ["Hf", 0.2686, 0.7359, 0.8869], ["N", 0.4352, 0.5576, 0.7258], ["N", 0.7035, 0.5287, 0.9215], ["O", 0.3618, 0.1908, 0.6264], ["O", 0.4153, 0.8274, 0.9249], ["Hf", 0.2186, 0.9948, 0.8692], ["O", 0.3165, 0.636, 0.8586], ["Hf", 0.5914, 0.1389, 0.8751], ["P", 0.3046, 0.25, 0.814], ["N", 0.3136, 0.6732, 0.6278], ["N", 0.3867, 0.3705, 0.6818], ["O", 0.9758, 0.1183, 0.6867], ["O", 0.9454, 0.5658, 0.7832], ["O", 0.837, 0.6808, 0.6274], ["N", 0.1696, 0.8208, 0.9631], ["O", 0.6718, 0.5382, 0.6681], ["P", 0.599, 0.407, 0.9431], ["O", 0.8645, 0.1726, 0.6244], ["O", 0.239, 0.0677, 0.8206], ["O", 0.1804, 0.452, 0.6822], ["N", 0.1178, 0.7959, 0.8142], ["O", 0.5999, 0.1036, 0.9166], ["O", 0.4925, 0.2711, 0.9267], ["Hf", 0.2471, 0.4337, 0.8729], ["O", 0.0058, 0.6753, 0.9199], ["O", 0.0284, 0.3577, 0.8579], ["O", 0.1689, 0.5377, 0.9059], ["O", 0.1543, 0.7879, 0.7292], ["Hf", 0.5326, 0.3939, 0.8523], ["N", 0.9623, 0.3303, 0.8028], ["P", 0.0263, 0.6754, 0.9523], ["O", 0.1374, 0.3157, 0.9633], ["Hf", 0.522, 0.3341, 0.653], ["O", 0.8713, 0.3795, 0.9082], ["O", 0.7928, 0.8129, 0.6691], ["O", 0.0425, 0.4722, 0.7322], ["Hf", 0.3938, 0.0502, 0.9388], ["O", 0.7239, 0.8197, 0.7893], ["Hf", 0.1022, 0.1176, 0.9251], ["P", 0.3774, 0.3923, 0.7152], ["O", 0.5091, 0.0147, 0.9684], ["O", 0.8446, 0.69, 0.8131], ["Hf", 0.0293, 0.3023, 0.7047], ["O", 0.8849, 0.6736, 0.9659], ["N", 0.6227, 0.8348, 0.96], ["O", 0.8702, 0.9151, 0.8362], ["O", 0.1824, 0.3505, 0.6253], ["Hf", 0.5257, 0.8794, 0.6498], ["P", 0.4632, 0.7393, 0.9444], ["Hf", 0.029, 0.3712, 0.9302], ["O", 0.4781, 0.9978, 0.6242], ["Hf", 0.6351, 0.649, 0.8993], ["O", 0.7854, 0.4472, 0.7294], ["Hf", 0.8612, 0.0216, 0.6521], ["P", 0.9792, 0.4043, 0.8312], ["N", 0.2789, 0.3158, 0.8414], ["O", 0.1639, 0.807, 0.6246], ["O", 0.6705, 0.346, 0.6248], ["O", 0.4619, 0.4925, 0.8794], ["O", 0.4888, 0.4893, 0.6256], ["O", 0.3203, 0.1417, 0.9667]]}, "structure_after_r2scan": {"lattice_angstrom": [[9.228, 5.328, 0.0], [-9.228, 5.328, 0.0], [0.0, 0.0, 46.455]], "sites_fractional": [["Si", 0.0026, 0.5043, 0.5894], ["Si", 0.1663, 0.833, 0.5889], ["Si", 0.0009, 0.0026, 0.5903], ["Si", 0.1672, 0.3353, 0.5907], ["Si", 0.3311, 0.6685, 0.5895], ["Si", 0.3363, 0.171, 0.5915], ["Si", 0.4969, 0.4984, 0.5906], ["Si", 0.6661, 0.8392, 0.5905], ["Si", 0.4967, 0.0016, 0.5898], ["Si", 0.6676, 0.3353, 0.5906], ["Si", 0.8321, 0.6698, 0.5916], ["Si", 0.8366, 0.1676, 0.5906], ["C", 0.1664, 0.6679, 0.5749], ["C", 0.3302, 0.0016, 0.5764], ["C", 0.1677, 0.1685, 0.577], ["C", 0.3331, 0.5021, 0.5764], ["C", 0.4968, 0.8342, 0.5759], ["C", 0.5008, 0.3347, 0.576], ["C", 0.665, 0.6669, 0.5776], ["C", 0.8338, 0.0004, 0.5756], ["C", 0.6668, 0.1672, 0.5771], ["C", 0.8341, 0.5032, 0.5774], ["C", 0.9988, 0.8331, 0.5771], ["C", 0.0003, 0.3363, 0.5767], ["Si", 0.1672, 0.667, 0.5352], ["Si", 0.3329, 0.0008, 0.536], ["Si", 0.1674, 0.1674, 0.5364], ["Si", 0.3337, 0.5007, 0.536], ["Si", 0.4999, 0.8335, 0.5357], ["Si", 0.5003, 0.3338, 0.536], ["Si", 0.6667, 0.6671, 0.5365], ["Si", 0.8336, 0.0003, 0.5358], ["Si", 0.6671, 0.1669, 0.5363], ["Si", 0.8337, 0.5011, 0.5363], ["Si", 0.9998, 0.8334, 0.5362], ["Si", 0.0004, 0.3341, 0.5361], ["C", 0.1667, 0.5, 0.5223], ["C", 0.3333, 0.8333, 0.5223], ["C", 0.1667, 1.0, 0.5223], ["C", 0.3333, 0.3333, 0.5223], ["C", 0.5, 0.6667, 0.5223], ["C", 0.5, 0.1667, 0.5223], ["C", 0.6667, 0.5, 0.5223], ["C", 0.8333, 0.8333, 0.5223], ["C", 0.6667, 1.0, 0.5223], ["C", 0.8333, 0.3333, 0.5223], ["C", 0.0, 0.6667, 0.5223], ["C", 0.0, 0.1667, 0.5223], ["Si", 0.1667, 0.5, 0.4815], ["Si", 0.3333, 0.8333, 0.4815], ["Si", 0.1667, 1.0, 0.4815], ["Si", 0.3333, 0.3333, 0.4815], ["Si", 0.5, 0.6667, 0.4815], ["Si", 0.5, 0.1667, 0.4815], ["Si", 0.6667, 0.5, 0.4815], ["Si", 0.8333, 0.8333, 0.4815], ["Si", 0.6667, 1.0, 0.4815], ["Si", 0.8333, 0.3333, 0.4815], ["Si", 0.0, 0.6667, 0.4815], ["Si", 0.0, 0.1667, 0.4815], ["C", 0.1667, 0.6667, 0.4679], ["C", 0.3333, 0.0, 0.4679], ["C", 0.1667, 0.1667, 0.4679], ["C", 0.3333, 0.5, 0.4679], ["C", 0.5, 0.8333, 0.4679], ["C", 0.5, 0.3333, 0.4679], ["C", 0.6667, 0.6667, 0.4679], ["C", 0.8333, 0.0, 0.4679], ["C", 0.6667, 0.1667, 0.4679], ["C", 0.8333, 0.5, 0.4679], ["C", 0.0, 0.8333, 0.4679], ["C", 0.0, 0.3333, 0.4679], ["Si", 0.1667, 0.6667, 0.4273], ["Si", 0.3333, 0.0, 0.4273], ["Si", 0.1667, 0.1667, 0.4273], ["Si", 0.3333, 0.5, 0.4273], ["Si", 0.5, 0.8333, 0.4273], ["Si", 0.5, 0.3333, 0.4273], ["Si", 0.6667, 0.6667, 0.4273], ["Si", 0.8333, 0.0, 0.4273], ["Si", 0.6667, 0.1667, 0.4273], ["Si", 0.8333, 0.5, 0.4273], ["Si", 0.0, 0.8333, 0.4273], ["Si", 0.0, 0.3333, 0.4273], ["C", 1.0, 0.5, 0.4139], ["C", 0.1667, 0.8333, 0.4139], ["C", 0.0, 0.0, 0.4139], ["C", 0.1667, 0.3333, 0.4139], ["C", 0.3333, 0.6667, 0.4139], ["C", 0.3333, 0.1667, 0.4139], ["C", 0.5, 0.5, 0.4139], ["C", 0.6667, 0.8333, 0.4139], ["C", 0.5, 1.0, 0.4139], ["C", 0.6667, 0.3333, 0.4139], ["C", 0.8333, 0.6667, 0.4139], ["C", 0.8333, 0.1667, 0.4139], ["Si", 1.0, 0.5, 0.3731], ["Si", 0.1667, 0.8333, 0.3731], ["Si", 0.0, 0.0, 0.3731], ["Si", 0.1667, 0.3333, 0.3731], ["Si", 0.3333, 0.6667, 0.3731], ["Si", 0.3333, 0.1667, 0.3731], ["Si", 0.5, 0.5, 0.3731], ["Si", 0.6667, 0.8333, 0.3731], ["Si", 0.5, 1.0, 0.3731], ["Si", 0.6667, 0.3333, 0.3731], ["Si", 0.8333, 0.6667, 0.3731], ["Si", 0.8333, 0.1667, 0.3731], ["C", 0.1667, 0.6667, 0.3595], ["C", 0.3333, 0.0, 0.3595], ["C", 0.1667, 0.1667, 0.3595], ["C", 0.3333, 0.5, 0.3595], ["C", 0.5, 0.8333, 0.3595], ["C", 0.5, 0.3333, 0.3595], ["C", 0.6667, 0.6667, 0.3595], ["C", 0.8333, 0.0, 0.3595], ["C", 0.6667, 0.1667, 0.3595], ["C", 0.8333, 0.5, 0.3595], ["C", 0.0, 0.8333, 0.3595], ["C", 0.0, 0.3333, 0.3595], ["H", 0.1667, 0.6667, 0.3365], ["H", 0.3333, 0.0, 0.3365], ["H", 0.1667, 0.1667, 0.3365], ["H", 0.3333, 0.5, 0.3365], ["H", 0.5, 0.8333, 0.3365], ["H", 0.5, 0.3333, 0.3365], ["H", 0.6667, 0.6667, 0.3365], ["H", 0.8333, 0.0, 0.3365], ["H", 0.6667, 0.1667, 0.3365], ["H", 0.8333, 0.5, 0.3365], ["H", 0.0, 0.8333, 0.3365], ["H", 0.0, 0.3333, 0.3365], ["Si", 0.0026, 0.5003, 0.9992], ["Si", 0.1714, 0.8341, 1.0], ["Si", 0.998, 0.9993, 0.998], ["Si", 0.1616, 0.3268, 0.998], ["Si", 0.3327, 0.6626, 0.0024], ["Si", 0.3295, 0.1598, 0.0002], ["Si", 0.5025, 0.4892, 0.9985], ["Si", 0.6575, 0.8295, 0.9983], ["Si", 0.4989, 0.0005, 0.0035], ["Si", 0.6689, 0.3346, 0.0017], ["Si", 0.8437, 0.6691, 0.0005], ["Si", 0.8333, 0.1691, 0.0009], ["C", 0.1675, 0.6645, 0.0141], ["C", 0.3316, 0.9981, 0.0152], ["C", 0.1643, 0.1644, 0.0129], ["C", 0.3348, 0.4934, 0.0118], ["C", 0.4978, 0.8303, 0.0148], ["C", 0.4989, 0.3277, 0.0139], ["C", 0.6682, 0.6642, 0.0104], ["C", 0.8288, 0.9963, 0.012], ["C", 0.6682, 0.1685, 0.0147], ["C", 0.836, 0.5001, 0.014], ["C", 0.0035, 0.8368, 0.0136], ["C", 0.0016, 0.3344, 0.0132], ["Si", 0.1665, 0.6664, 0.0544], ["Si", 0.3319, 0.9992, 0.0548], ["Si", 0.1658, 0.1661, 0.0536], ["Si", 0.3334, 0.4975, 0.0536], ["Si", 0.4998, 0.8327, 0.0548], ["Si", 0.4993, 0.3321, 0.0543], ["Si", 0.667, 0.6663, 0.0532], ["Si", 0.8323, 0.9987, 0.0534], ["Si", 0.6673, 0.1676, 0.0548], ["Si", 0.8343, 0.5001, 0.0544], ["Si", 0.0011, 0.8348, 0.054], ["Si", 0.0007, 0.3341, 0.0539], ["C", 0.1667, 0.5, 0.0676], ["C", 0.3333, 0.8333, 0.0676], ["C", 0.1667, 1.0, 0.0676], ["C", 0.3333, 0.3333, 0.0676], ["C", 0.5, 0.6667, 0.0676], ["C", 0.5, 0.1667, 0.0676], ["C", 0.6667, 0.5, 0.0676], ["C", 0.8333, 0.8333, 0.0676], ["C", 0.6667, 1.0, 0.0676], ["C", 0.8333, 0.3333, 0.0676], ["C", 0.0, 0.6667, 0.0676], ["C", 0.0, 0.1667, 0.0676], ["Si", 0.1667, 0.5, 0.1084], ["Si", 0.3333, 0.8333, 0.1084], ["Si", 0.1667, 1.0, 0.1084], ["Si", 0.3333, 0.3333, 0.1084], ["Si", 0.5, 0.6667, 0.1084], ["Si", 0.5, 0.1667, 0.1084], ["Si", 0.6667, 0.5, 0.1084], ["Si", 0.8333, 0.8333, 0.1084], ["Si", 0.6667, 1.0, 0.1084], ["Si", 0.8333, 0.3333, 0.1084], ["Si", 0.0, 0.6667, 0.1084], ["Si", 0.0, 0.1667, 0.1084], ["C", 0.1667, 0.6667, 0.122], ["C", 0.3333, 0.0, 0.122], ["C", 0.1667, 0.1667, 0.122], ["C", 0.3333, 0.5, 0.122], ["C", 0.5, 0.8333, 0.122], ["C", 0.5, 0.3333, 0.122], ["C", 0.6667, 0.6667, 0.122], ["C", 0.8333, 0.0, 0.122], ["C", 0.6667, 0.1667, 0.122], ["C", 0.8333, 0.5, 0.122], ["C", 0.0, 0.8333, 0.122], ["C", 0.0, 0.3333, 0.122], ["Si", 0.1667, 0.6667, 0.1626], ["Si", 0.3333, 0.0, 0.1626], ["Si", 0.1667, 0.1667, 0.1626], ["Si", 0.3333, 0.5, 0.1626], ["Si", 0.5, 0.8333, 0.1626], ["Si", 0.5, 0.3333, 0.1626], ["Si", 0.6667, 0.6667, 0.1626], ["Si", 0.8333, 0.0, 0.1626], ["Si", 0.6667, 0.1667, 0.1626], ["Si", 0.8333, 0.5, 0.1626], ["Si", 0.0, 0.8333, 0.1626], ["Si", 0.0, 0.3333, 0.1626], ["C", 1.0, 0.5, 0.176], ["C", 0.1667, 0.8333, 0.176], ["C", 0.0, 0.0, 0.176], ["C", 0.1667, 0.3333, 0.176], ["C", 0.3333, 0.6667, 0.176], ["C", 0.3333, 0.1667, 0.176], ["C", 0.5, 0.5, 0.176], ["C", 0.6667, 0.8333, 0.176], ["C", 0.5, 1.0, 0.176], ["C", 0.6667, 0.3333, 0.176], ["C", 0.8333, 0.6667, 0.176], ["C", 0.8333, 0.1667, 0.176], ["Si", 1.0, 0.5, 0.2168], ["Si", 0.1667, 0.8333, 0.2168], ["Si", 0.0, 0.0, 0.2168], ["Si", 0.1667, 0.3333, 0.2168], ["Si", 0.3333, 0.6667, 0.2168], ["Si", 0.3333, 0.1667, 0.2168], ["Si", 0.5, 0.5, 0.2168], ["Si", 0.6667, 0.8333, 0.2168], ["Si", 0.5, 1.0, 0.2168], ["Si", 0.6667, 0.3333, 0.2168], ["Si", 0.8333, 0.6667, 0.2168], ["Si", 0.8333, 0.1667, 0.2168], ["C", 0.1667, 0.6667, 0.2304], ["C", 0.3333, 0.0, 0.2304], ["C", 0.1667, 0.1667, 0.2304], ["C", 0.3333, 0.5, 0.2304], ["C", 0.5, 0.8333, 0.2304], ["C", 0.5, 0.3333, 0.2304], ["C", 0.6667, 0.6667, 0.2304], ["C", 0.8333, 0.0, 0.2304], ["C", 0.6667, 0.1667, 0.2304], ["C", 0.8333, 0.5, 0.2304], ["C", 0.0, 0.8333, 0.2304], ["C", 0.0, 0.3333, 0.2304], ["H", 0.1667, 0.6667, 0.2534], ["H", 0.3333, 0.0, 0.2534], ["H", 0.1667, 0.1667, 0.2534], ["H", 0.3333, 0.5, 0.2534], ["H", 0.5, 0.8333, 0.2534], ["H", 0.5, 0.3333, 0.2534], ["H", 0.6667, 0.6667, 0.2534], ["H", 0.8333, 0.0, 0.2534], ["H", 0.6667, 0.1667, 0.2534], ["H", 0.8333, 0.5, 0.2534], ["H", 0.0, 0.8333, 0.2534], ["H", 0.0, 0.3333, 0.2534], ["O", 0.4453, 0.3215, 0.7339], ["P", 0.163, 0.6709, 0.6388], ["P", 0.9705, 0.6468, 0.8114], ["O", 0.2256, 0.0417, 0.9161], ["P", 0.799, 0.6741, 0.6604], ["O", 0.5843, 0.231, 0.6834], ["O", 0.2049, 0.2951, 0.7273], ["O", 0.7716, 0.6503, 0.8704], ["O", 0.1248, 0.01, 0.7287], ["O", 0.2467, 0.9891, 0.7716], ["O", 0.9953, 0.9982, 0.6248], ["Hf", 0.8804, 0.3538, 0.7658], ["O", 0.3748, 0.0274, 0.7269], ["O", 0.7379, 0.1128, 0.8646], ["P", 0.1424, 0.9362, 0.7982], ["Hf", 0.8728, 0.0382, 0.874], ["Hf", 0.0743, 0.1235, 0.7568], ["N", 0.8678, 0.3402, 0.6842], ["O", 0.6958, 0.15, 0.7187], ["P", 0.2178, 0.9405, 0.7363], ["O", 0.6684, 0.2402, 0.7712], ["O", 0.5147, 0.4587, 0.9625], ["O", 0.8342, 0.1826, 0.9662], ["O", 0.7373, 0.8804, 0.9013], ["N", 0.9707, 0.5476, 0.8395], ["Hf", 0.3129, 0.4791, 0.6544], ["O", 0.0276, 0.5337, 0.6251], ["O", 0.3386, 0.6539, 0.9667], ["O", 0.4054, 0.9878, 0.8902], ["O", 0.7064, 0.3834, 0.8626], ["N", 0.9344, 0.1527, 0.9152], ["O", 0.9214, 0.6742, 0.6771], ["O", 0.2171, 0.2457, 0.7868], ["Hf", 0.8741, 0.551, 0.8865], ["O", 0.0767, 0.0744, 0.8796], ["N", 0.6569, 0.8517, 0.6264], ["O", 0.6761, 0.3533, 0.9659], ["O", 0.2057, 0.345, 0.9104], ["O", 0.1591, 0.6769, 0.6706], ["O", 0.4551, 0.6875, 0.679], ["Hf", 0.7455, 0.028, 0.9365], ["O", 0.4637, 0.6283, 0.9236], ["P", 0.7115, 0.194, 0.6863], ["Hf", 0.9473, 0.5468, 0.7062], ["Hf", 0.5766, 0.2377, 0.7354], ["N", 0.9991, 0.9433, 0.7892], ["N", 0.6791, 0.0494, 0.6698], ["O", 0.9431, 0.1942, 0.7492], ["P", 0.4774, 0.6967, 0.7136], ["O", 0.4447, 0.2043, 0.8657], ["N", 0.013, 0.5227, 0.9616], ["O", 0.1448, 0.8152, 0.8706], ["P", 0.8456, 0.8429, 0.8083], ["O", 0.9926, 0.0069, 0.9628], ["O", 0.4622, 0.3097, 0.8078], ["Hf", 0.279, 0.7575, 0.8879], ["N", 0.4275, 0.5455, 0.7262], ["N", 0.7053, 0.5287, 0.9217], ["O", 0.357, 0.184, 0.626], ["O", 0.413, 0.8245, 0.9267], ["Hf", 0.2356, 0.0287, 0.8729], ["O", 0.3462, 0.6659, 0.8617], ["Hf", 0.6305, 0.1894, 0.8843], ["P", 0.3002, 0.2525, 0.8139], ["N", 0.3109, 0.6697, 0.6277], ["N", 0.375, 0.3588, 0.6817], ["O", 0.9685, 0.1139, 0.6866], ["O", 0.9297, 0.5531, 0.7846], ["O", 0.8321, 0.6752, 0.6271], ["N", 0.1701, 0.8219, 0.9629], ["O", 0.6622, 0.5345, 0.6675], ["P", 0.6027, 0.4048, 0.943], ["O", 0.8553, 0.1646, 0.6247], ["O", 0.2338, 0.0687, 0.8212], ["O", 0.1686, 0.4428, 0.6824], ["N", 0.1221, 0.7921, 0.8104], ["O", 0.6234, 0.102, 0.9227], ["O", 0.5092, 0.2668, 0.9249], ["Hf", 0.2673, 0.4573, 0.8737], ["O", 0.0104, 0.685, 0.9194], ["O", 0.0485, 0.3667, 0.8576], ["O", 0.1523, 0.5514, 0.9025], ["O", 0.1343, 0.7805, 0.7315], ["Hf", 0.5343, 0.3983, 0.8488], ["N", 0.9559, 0.3231, 0.8046], ["P", 0.0257, 0.6784, 0.952], ["O", 0.1413, 0.312, 0.9627], ["Hf", 0.5136, 0.3278, 0.6527], ["O", 0.85, 0.3661, 0.9051], ["O", 0.7945, 0.809, 0.6688], ["O", 0.0309, 0.4619, 0.7336], ["Hf", 0.3969, 0.0386, 0.9368], ["O", 0.715, 0.8056, 0.7919], ["Hf", 0.1221, 0.1485, 0.9305], ["P", 0.3657, 0.379, 0.7154], ["O", 0.4959, 0.0077, 0.9694], ["O", 0.8489, 0.6908, 0.8154], ["Hf", 0.0212, 0.2944, 0.706], ["O", 0.886, 0.6761, 0.9657], ["N", 0.6203, 0.8258, 0.9609], ["O", 0.8649, 0.9187, 0.8375], ["O", 0.1761, 0.3461, 0.6252], ["Hf", 0.516, 0.8676, 0.6501], ["P", 0.4629, 0.7356, 0.945], ["Hf", 0.0249, 0.3782, 0.9278], ["O", 0.4764, 0.9885, 0.6242], ["Hf", 0.6478, 0.6589, 0.9004], ["O", 0.7712, 0.4385, 0.7295], ["Hf", 0.8603, 0.0162, 0.6521], ["P", 0.9869, 0.4077, 0.8322], ["N", 0.2913, 0.3293, 0.8415], ["O", 0.1622, 0.8053, 0.6245], ["O", 0.6658, 0.3417, 0.6251], ["O", 0.483, 0.5081, 0.877], ["O", 0.4797, 0.4823, 0.6257], ["O", 0.3207, 0.1437, 0.9654]]}, "definitions": "The barrier for holes is the channel's valence edge less the insulator's, and that for electrons is the insulator's conduction edge less the channel's. By our own rule, the glass's valence edge passes over one filled level for every 20 anions, which in oxides usually puts it 0.2 to 0.7 eV under the highest, and with nitrogen can put it further. Its conduction edge passes over up to as many empty levels that are spread over fewer than ten atoms.", "run_times": ["r²SCAN and HSE06 on the channel's crystal (8 atoms): 8 s on 16 vCPUs (Intel Xeon).", "melt, quench and vibrations of the glass with PET-MAD, 6 runs (105 atoms): 965 to 1,811 s each on 4 vCPUs (AMD EPYC, Intel Xeon).", "r²SCAN relaxation of the glass in the DFT code, 6 runs (105 atoms): 130 to 598 s each on 16 vCPUs (AMD EPYC, Intel Xeon).", "levels of the glass in the DFT code, once with HSE06 and twice with dielectric-dependent PBE0, 6 runs (105 atoms): 402 to 1,200 s each on 16 vCPUs (AMD EPYC, Intel Xeon).", "melt and quench of the insulator on the channel with PET-MAD, 10 runs (284 atoms): 793 to 1,548 s each on 16 vCPUs (AMD EPYC, Intel Xeon).", "r²SCAN relaxation of the stack in the DFT code, 10 runs (380 atoms): 249 to 449 s each on 16 vCPUs (AMD EPYC, Intel Xeon)."]}